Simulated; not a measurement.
{"formula": "Ag3AsS3", "space_group": "R3c", "property": "lattice thermal conductivity", "of": {"temperature_K": 300}, "method": {"name": "harmonic phonons by finite displacements in r²SCAN", "program": "Our DFT code for the forces and phonopy 4.13 for the interpolation, with our own scripts for the force constants and sums", "known_error": "In our tests of r²SCAN, 11 of 136 crystals with a measured structure had an imaginary mode, and in 7 crystals whose lowest mode was at 20i to 73i cm⁻¹, VASP's lay within 9 cm⁻¹ of it."}, "notes": ["Wavevectors q are in the reciprocal axes of the conventional cell.", "The remaining notes are on the crystal's structure and ground state.", "r²SCAN puts Cu's and Ag's filled d levels too high, so such a compound's gap is typically 0.6 to 1.1 eV too narrow, and can close."], "caution": "Some of these results are doubtful; see the notes after them.", "values": {"conductivity_W_per_m_K": null}, "structure": {"cell": {"a": 10.733, "c": 9.138}, "sites": [["Ag", "18b", 0.0374, 0.4135, 0], ["As", "6a", 0, 0, 0.1167], ["S", "18b", 0.2155, 0.0996, 0.9971]], "relaxed_in": "r²SCAN", "starting_structure": "a measured one from the Crystallography Open Database"}, "ground_state": {"method": "r²SCAN", "program": "our DFT code", "energy_above_hull_meV_per_atom": 0, "magnetic_order": "none"}, "notes_on_the_results": {"notes": ["No conductivity was calculated, since the Boltzmann equation needs every phonon to be real.", "There are imaginary modes at 2 of the 5 wavevectors that were calculated. The lowest calculated mode is 18i cm⁻¹ at q = (1/3, 1/3, 0). It has 86% of its kinetic energy on Ag. Ag moves furthest. So the crystal would probably distort at 0 K, unless zero-point motion prevents it. Heat can make such a structure stable, which harmonic phonons can't show."]}, "run_times": {"this_property": ["Our DFT code, r²SCAN single point, 2 runs (14 atoms): 35 s (128 k-points) and 41 s (120 k-points) on 4 vCPUs (AMD EPYC).", "Our DFT code, r²SCAN single point, 107 runs: from 20 s (14 atoms, 128 k-points) to 3.4 min (42 atoms, 40 k-points) on 16 vCPUs, summing to 2.2 h.", "Our DFT code, r²SCAN DFPT permittivity and Born charges with their ground state (14 atoms, 54 k-points, further k-points of its own for the field's response): 28 s on 16 vCPUs (AMD EPYC).", "phonopy, phonon spectrum and thermal properties from given force constants (14 atoms): 2 s on 4 vCPUs (AMD EPYC).", "phonopy, phonon density of states from given force constants (14 atoms): 2 s on 4 vCPUs (AMD EPYC).", "Together these used 36 vCPU-hours."]}}